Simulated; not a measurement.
{"step": "NbCl* + H* → Nb* + HCl*", "face": "NbSi₂(10-12)", "about": "Part of a network of reactions for the thermal atomic layer deposition of NbSi2 on itself. The slab was cut from the crystal at rev-vdW-DF2's lattice (a = 4.810, c = 6.607 Å), and is 7.6 Å thick, with its lowest 52% of atoms held and Si outermost. In rev-vdW-DF2 it had the lowest surface energy, by only 1 to 3%, of 24 endings of 6 low-index faces that aren't polar, each in its smallest cell, at chemical potentials midway between those of the film's equilibria with its two neighbouring solids. In rev-vdW-DF2's tests of this slab with Cl, CO and an adatom, a finer k-mesh than the energies' moved an energy of adsorption by up to 0.006 eV (0.5%), a wider cell (where the site was the same) by 0.01 eV (1.0%), and more held layers by 0.03 eV (2.5%), where the percentages are of those energies' mean size.", "method": "Plane-wave PAW DFT in our DFT code. rev-vdW-DF2 made the structures and vibrations, from starts that learned potentials proposed, and r²SCAN+rVV10, optB88-vdW and RPBE are single points on those structures. optB88-vdW is close kin to rev-vdW-DF2, so their agreement shows little, and RPBE has no dispersion, so it binds large fragments too weakly. A star marks what is adsorbed. Each fragment is alone in its cell on a clean face, where a film that grows is crowded and rough. Energies are electronic, with no zero-point energy unless they say so. The slab is Nb27Si60, with its lowest 45 atoms held, in a cell of 1.53 nm² by 25 Å, with a dipole correction. Its k-mesh is 2×2 shifted for structures and 3×3 shifted for energies, which are extrapolated from a Gaussian smearing of 0.2 eV. Each energy had a search for lower electronic states. rev-vdW-DF2's also tested for a magnet, and the other methods have spin only where it found one. Wavenumbers are with the slab held still, so by the reduced mass the stretch of a bond to one of its atoms is too low, by up to about half where that atom is much the lighter. Reactants and products are each at their lowest found, and apart, from runs that aren't among those timed here. Atoms count as bonded within 1.22 times the sum of their covalent radii plus 0.1 Å, and hollows of different stacking aren't told apart.", "search": "The learned potential PET-MAD began 18 scans and 40 guesses with the bonds half made, and refined the lowest, which it also tried at 24 other places. Another learned potential climbed from 32 copies of the lowest tops. DFT tried 3 of the lowest paths, and a lower one may exist. Moves between sites and conformers are taken to be faster than the step. One calculator jumped between all these structures, which is the likely cause of any warning on its trajectory's energy.", "known_errors": ["Against 15 barriers of small molecules on Ru, Rh, Ir and NiAl, derived from measurements (three are those of functionals that match molecular beams, one of them RPBE), the mean absolute error was 0.41 eV (46% of the mean size) in rev-vdW-DF2, 0.50 (55%) in r²SCAN+rVV10, 0.35 (39%) in optB88-vdW and 0.16 (18%) in RPBE. On average rev-vdW-DF2 put the 7 from the gas 0.56 eV (77%) too low, the 5 splittings on the surface 0.29 eV (31%) too low and the 3 recombinations 0.28 eV (22%) too high. In rev-vdW-DF2, 29 differences between them of over 0.2 eV (0.87 on average) were 58% off, and 86% had the right sign. So rev-vdW-DF2 missed our pass mark (0.2 eV and 25%, with differences under 50% off and 85% right in sign). RPBE met it. Trends between faces are barely tested. No measured case had a halogen, a precursor or a large ligand, or was on Mo or a silicide.", "In all 26 whole reactions that were checked against tabulated enthalpies (of metal halides, carbonyls and RuO₄), all four methods put the way from the gaseous precursor to the film too far uphill, by a mean 1.6 to 1.9 eV a molecule (47% to 57% of the mean size). Their spread doesn't show this error, and how it's shared among the steps is unknown.", "A random 162 steps were searched again on PET-MAD alone, about three times as hard and from another seed. In rev-vdW-DF2 its top was over 0.1 eV lower (about 14% of a typical barrier) in 24, and that much higher in 11. Only 10 of the lower ones were converged saddles that lead to the products, and those were at most 0.5 eV lower.", "As a test of the program alone, VASP made r²SCAN+rVV10 single points on the same structures for 1099 steps of smaller fragments without spin. Its barriers differed from our DFT code's by a mean 0.004 eV (0.6% of their mean size), and by at most 0.03."], "outcome": "The top is a saddle that was converged on DFT's forces, with a negative curvature along its mode. DFT relaxations from its two sides gave the structures before and after it. Those could stop at 0.05 eV/Å, so either may be a shelf and no true minimum.", "top_above_the_reactants_eV": {"r²SCAN+rVV10": 3.02, "optB88-vdW": 2.84, "RPBE": 2.78}, "reaction_energy_eV": {"rev-vdW-DF2": 2.45, "r²SCAN+rVV10": 2.44, "optB88-vdW": 2.44, "RPBE": 2.38, "range": "0.07 eV, 3% of their mean size (0.01 eV without RPBE)", "signs": "agree"}, "rates": {"about": "By transition-state theory, at kT/h over the highest in free energy of the top and the two sides, with no tunnelling, diffusion or count of equivalent paths. Where two fragments meet, a constant is per site, and is to be multiplied by both coverages. The adsorbate's atoms vibrate harmonically on a rigid slab, with imaginary modes and those under 50 cm⁻¹ raised to that, which understates the entropy of what is loosely bound.", "°C": [200, 300, 400], "forward": {"rev-vdW-DF2_zero_point_change_to_the_top_eV": -0.1, "rev-vdW-DF2_prefactor_over_the_top_at_300_°C_per_s": "6.1e+12", "log10_rate_constant_per_s": {"rev-vdW-DF2": [-16.0, -11.0, -7.4], "r²SCAN+rVV10": [-18.4, -12.9, -9.0], "optB88-vdW": [-16.4, -11.2, -7.6], "RPBE": [-15.8, -10.8, -7.2], "range": [2.6, 2.1, 1.8], "range_without_RPBE": [2.4, 1.9, 1.6]}}, "backward": {"rev-vdW-DF2_zero_point_change_to_the_top_eV": -0.09, "rev-vdW-DF2_prefactor_over_the_top_at_300_°C_per_s": "6.2e+11", "log10_rate_constant_per_s": {"rev-vdW-DF2": [9.0, 9.5, 9.9], "r²SCAN+rVV10": [6.5, 7.5, 8.1], "optB88-vdW": [8.6, 9.2, 9.6], "RPBE": [8.5, 9.1, 9.5], "range": [2.5, 2.0, 1.8], "range_without_RPBE": [2.5, 2.0, 1.8]}}}, "in_rev-vdW-DF2": {"apart": {"NbCl*": "Nb to 2 Nb and 5 Si", "H*": "H to 1 Nb and 1 Si", "Nb*": "Nb to 3 Nb and 6 Si", "HCl*": "no bond to the slab"}, "along_the_path": {"before": {"eV_against_the_top_on_the_structures_mesh": -2.25, "parting_Nb1–Cl2_Å": 2.32, "forming_Cl2–H3_Å": 5.71, "bonded": "Nb to 2 Nb and 5 Si; H to 1 Si"}, "top": {"eV_against_the_top_on_the_structures_mesh": 0.0, "parting_Nb1–Cl2_Å": 4.26, "forming_Cl2–H3_Å": 1.53, "bonded": "Nb to 2 Nb and 5 Si; Cl to 1 Si; H to 1 Si"}, "after": {"eV_against_the_top_on_the_structures_mesh": -0.3, "parting_Nb1–Cl2_Å": 5.36, "forming_Cl2–H3_Å": 1.31, "bonded": "Nb to 2 Nb and 5 Si"}}, "at_the_top": {"bonds_to_the_slab_Å": {"Nb1–Si(s)": [2.47, 2.52, 2.63, 2.65, 2.67], "Nb1–Nb(s)": [3.0, 3.2], "Cl2–Si(s)": [2.67], "H3–Si(s)": [1.84]}, "own_bonds_Å": {"Cl2–H3": 1.53}, "bader_charge_e": 0.33, "bader_charges_e": {"Nb1": 0.64, "Cl2": -0.44, "H3": 0.13}, "work_function_eV": {"clean": 4.98, "with_it": 4.78}, "d_band_centre_of_the_bonded_atoms_when_clean_eV": 0.64, "largest_move_of_a_slab_atom_Å": 0.56, "wavenumbers_cm-1": "660i 39 116 133 186 212 257 517 782", "structure_Å": "Nb1 0.00 0.00 0.82; Cl2 -0.94 -3.87 2.34; H3 -1.44 -4.68 1.14; Si(s) -0.26 -0.02 -1.64; Nb(s) -2.65 -0.94 -0.71; Nb(s) 0.51 2.52 -0.72; Si(s) 1.63 -1.49 -0.65; Si(s) -0.66 -2.47 0.08; Si(s) 2.36 0.85 0.02; Si(s) -1.92 1.49 0.14; Si(s) -1.61 -5.14 -0.63"}}, "notes_on_the_results": {"doubts": ["Nb* moves an atom of the slab by 0.81 Å, so it doesn't simply lie on the face as that was cut."]}, "run_times": ["a search for a fragment's poses with the learned potential PET-MAD (89 atoms): 205 s on 16 vCPUs (AMD EPYC).", "a search for a step's saddles with the learned potential PET-MAD (90 atoms): 2,693 s on 16 vCPUs (AMD EPYC).", "rev-vdW-DF2 search for a saddle and its ends in our DFT code, with the learned potential PET-MAD choosing the steps (90 atoms): 7,148 s on 16 vCPUs (Intel Xeon).", "rev-vdW-DF2 relaxation of a slab in our DFT code (87 atoms): 33 s on 16 vCPUs (AMD EPYC).", "rev-vdW-DF2 single point on a slab in our DFT code, with a search for lower electronic states, 3 runs (87 to 90 atoms): 16 to 241 s each on 16 vCPUs (AMD EPYC).", "r²SCAN+rVV10 single point on a slab in our DFT code, with a search for lower electronic states, 2 runs (87 to 90 atoms): 89 to 175 s each on 16 vCPUs (AMD EPYC).", "optB88-vdW single point on a slab in our DFT code, with a search for lower electronic states, 2 runs (87 to 90 atoms): 48 to 57 s each on 16 vCPUs (AMD EPYC).", "RPBE single point on a slab in our DFT code, with a search for lower electronic states, 2 runs (87 to 90 atoms): 24 to 57 s each on 16 vCPUs (AMD EPYC).", "searches for saddles and their ends with a learned potential, and not DFT (90 atoms): 34 s on one shared H100.", "rev-vdW-DF2 force constants of an adsorbate by finite differences in our DFT code (90 atoms): 192 s on 16 vCPUs (AMD EPYC)."]}